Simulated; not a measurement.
{"formula": "Pd3Pt7", "space_group": "C2/m", "property": "magnetic moments under pressure", "method": {"name": "r²SCAN, from cells of slightly less and more volume with the shape and atoms relaxed, at 0 K", "program": "dft", "known_error": "In our tests of r²SCAN on three strongly magnetic metals, the net moment's fall with pressure was within 12% of the measured one in two of them, but three times too small in YFe₂, and in 29 crystals whose d ln m/d ln V was 1 or more, another meta-GGA found no magnetic order in half, and typically differed by a factor of two in the rest."}, "notes": ["The values leave out spin–orbit coupling."], "caution": "The crystal's structure or ground state is in some doubt; see the notes after the results.", "values": {"log_moment_slope_with_log_volume": 9.03, "hydrostatic_bulk_modulus_GPa": 242}, "structure": {"cell": {"a": 14.148, "b": 3.927, "c": 5.56, "beta": 101.32}, "sites": [["Pd", "2a", 0, 0, 0], ["Pd", "4i", 0.2012, 0, 0.5998], ["Pt", "2c", 0, 0, 0.5], ["Pt", "4i", 0.1998, 0, 0.0979], ["Pt", "4i", 0.4003, 0, 0.2023], ["Pt", "4i", 0.4001, 0, 0.7016]], "relaxed_in": "r²SCAN", "starting_structure": "a calculated one from the Alexandria database"}, "ground_state": {"method": "r²SCAN", "program": "dft", "energy_above_hull_meV_per_atom": 4, "magnetic_order": "ferromagnetic", "kind_of_order_is_decided_in_this_method": false}, "notes_on_the_results": {"notes": ["With 2% less and more volume (steps of 0.02 in ln V), and the shape and atoms relaxed, in the same magnetic order, the pressure changes by +5.10 and −4.57 GPa, which is a bulk modulus of 242 GPa. Each 1% of volume changes a by 0.34%, b by 0.33% and c by 0.33%, and the angles too.", "The integral of the spin density's size, which is 0.26 μB per atom, changes by −20.27% when squeezed and by +15.85% when stretched, so d ln m/d ln V is 9.03. The net moment changes by −0.482 and +0.374 μB per formula unit.", "The remaining notes are on the crystal's structure and ground state.", "The magnetic order is undecided, since the lowest states are too close to rank with confidence. DFT often gives a metal weak moments that the real one lacks, so this one's may not be real.", "The moments vanish in a run with spin–orbit coupling, so the magnetic order that is given may exist only without it."]}, "run_times": {"this_property": ["r²SCAN relaxation in a fixed cell, 9 runs (10 atoms, 648 k-points, spin-polarised): from 41 s (1 step) to 69 s (3 steps) on 16 vCPUs (AMD EPYC), summing to 7.9 min."]}}